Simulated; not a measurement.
{"series": "flake-C10* (flake-C10 is two fused rings of six bare carbon atoms, C10), on the clean faces of conductors", "what_changes": "the face", "about": "These values are gathered from the members' own records, and the series may have further members that aren't given here. A pair of members is compared in the methods that have both. The methods disagree on it if two put it in opposite orders, each by more than any stated margin, and it's otherwise too close to tell if one is within that margin. Signs are counted likewise. A percentage is null where the mean size is within the margin. Agreement between methods doesn't show that they're right.", "quantities": [{"quantity": "the energy of 10 CH4(g) → flake-C10* + 20 H2(g), in eV", "methods_and_checks": ["Plane-wave PAW DFT. rev-vdW-DF2 made the structures and vibrations, from starts that learned potentials proposed, and r²SCAN+rVV10, optB88-vdW and RPBE are single points on those structures. optB88-vdW is close kin to rev-vdW-DF2, so their agreement shows little, and RPBE has no dispersion, so it binds large fragments too weakly. A star marks what is adsorbed. Each fragment is alone in its cell on a clean face, where a film that grows is crowded and rough. Energies are electronic, with no zero-point energy unless they say so. Against 9 binding energies of H, O and small molecules on Ru, Rh and Ir, derived from measurements, the mean absolute error was 0.33 eV (29% of the mean size) in rev-vdW-DF2, 0.49 (43%) in r²SCAN+rVV10, 0.33 (29%) in optB88-vdW and 0.29 (25%) in RPBE. In rev-vdW-DF2, all of them were too strong. RPBE's error is mostly that of NH₃ and two alkanes, which it binds too weakly or not at all. In rev-vdW-DF2, 7 differences between them of over 0.2 eV (0.61 on average) were 25% off, and 100% had the right sign. So rev-vdW-DF2 missed our pass mark (0.2 eV and 25%, with differences under 50% off and 85% right in sign). Trends between faces are barely tested. No measured case had a halogen, a precursor or a large ligand, or was on Mo or a compound. No measured case had B, Si, P, a bare cluster or a C–C scission, and the error in an energy of formation grows with each atom."], "members": [{"member": "Ir(111)", "rev-vdW-DF2": 17.59, "r²SCAN+rVV10": 19.28, "optB88-vdW": 17.94, "RPBE": 21.01}, {"member": "Ir(211)", "rev-vdW-DF2": 15.71, "r²SCAN+rVV10": 17.2, "optB88-vdW": 16.06, "RPBE": 19.19}, {"member": "Mo(110)", "rev-vdW-DF2": 12.59, "r²SCAN+rVV10": 14.13, "optB88-vdW": 13.09, "RPBE": 15.94}, {"member": "Mo(321)", "rev-vdW-DF2": 12.95, "r²SCAN+rVV10": 14.49, "optB88-vdW": 13.48, "RPBE": 16.38}, {"member": "Rh(111)", "rev-vdW-DF2": 17.31, "r²SCAN+rVV10": 18.99, "optB88-vdW": 17.56, "RPBE": 20.71}, {"member": "Rh(211)", "rev-vdW-DF2": 16.03, "r²SCAN+rVV10": 17.55, "optB88-vdW": 16.33, "RPBE": 19.58}, {"member": "Ru(0001)", "rev-vdW-DF2": 16.24, "r²SCAN+rVV10": 17.96, "optB88-vdW": 16.66, "RPBE": 19.67}, {"member": "Ru(10-15)", "rev-vdW-DF2": 14.69, "r²SCAN+rVV10": 16.39, "optB88-vdW": 15.17, "RPBE": 18.3}], "agreement": {"margin": 0.05, "all methods but RPBE": {"on_each_member's_sign": {"agree": 8, "disagree": 0}, "on_each_pair's_order": {"agree": 28, "disagree": 0}}, "all methods": {"on_each_member's_sign": {"agree": 8, "disagree": 0}, "on_each_pair's_order": {"agree": 28, "disagree": 0}}, "r²SCAN+rVV10 against rev-vdW-DF2": {"on_each_member's_sign": {"agree": 8, "disagree": 0}, "on_each_pair's_order": {"agree": 28, "disagree": 0}, "mean_difference": 1.61, "mean_absolute_difference_as_percent_of_the_mean_size": 10.5, "mean_absolute_difference_in_changes_between_members_as_percent_of_their_mean_size": 5.0}, "optB88-vdW against rev-vdW-DF2": {"on_each_member's_sign": {"agree": 8, "disagree": 0}, "on_each_pair's_order": {"agree": 28, "disagree": 0}, "mean_difference": 0.397, "mean_absolute_difference_as_percent_of_the_mean_size": 2.6, "mean_absolute_difference_in_changes_between_members_as_percent_of_their_mean_size": 5.5}, "RPBE against rev-vdW-DF2": {"on_each_member's_sign": {"agree": 8, "disagree": 0}, "on_each_pair's_order": {"agree": 28, "disagree": 0}, "mean_difference": 3.46, "mean_absolute_difference_as_percent_of_the_mean_size": 22.5, "mean_absolute_difference_in_changes_between_members_as_percent_of_their_mean_size": 4.5}}}]}